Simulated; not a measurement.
{"material": "amorphous Sn₅₂Ga₂₇In₁₁Zn₁₀ oxide", "nominal_atomic_percent": {"Ga": 9.96, "In": 4.06, "O": 63.1, "Sn": 19.19, "Zn": 3.69}, "how_its_cells_were_made": "The learned potential PET-MAD-S 1.6 cooled 6 melts of about 99 atoms (starting temperature 3100 to 3800 K) at 69 to 84 K/ps, with its pressure corrected to DFT's, to 45% of their starting temperature, and then to 300 K in a few ps. VASP, in r²SCAN+rVV10 without spin, then relaxed each glass's atoms and volume at 0 K. Springs kept the hot anions from pairing. So fast a quench leaves more disorder than a real glass has, and the composition may really crystallise or unmix.", "cell": "Number 1 of 6. One cell's values scatter about the glass's.", "atoms_in_the_cell": {"Ga": 10, "In": 4, "O": 63, "Sn": 19, "Zn": 4}, "structure": {"method": "A learned potential's quench, last relaxed in r²SCAN+rVV10 by our DFT code.", "cubic_cell_side_angstrom": 10.933, "positions_angstrom": {"Ga": [[9.64, 7.09, 3.44], [10.27, 6.33, 8.71], [9.77, 2.91, 9.34], [10.87, 8.94, 6.95], [1.75, 7.68, 4.19], [7.94, 0.97, 8.33], [1.96, 2.61, 9.75], [5.71, 3.65, 7.01], [10.47, 5.6, 5.64], [7.98, 10.79, 1.89]], "In": [[0.29, 1.92, 1.45], [8.56, 2.71, 6.03], [2.47, 5.25, 7.62], [5.24, 9.07, 3.86]], "O": [[9.77, 8.98, 3.43], [0.28, 6.38, 4.16], [4.56, 5.89, 9.2], [3.69, 0.24, 6.92], [10.25, 3.8, 5.3], [3.0, 6.44, 3.53], [0.3, 5.54, 7.26], [2.51, 4.05, 5.51], [8.61, 6.45, 2.16], [0.21, 5.47, 1.05], [9.78, 0.19, 1.39], [5.08, 9.05, 6.62], [9.72, 7.97, 7.92], [8.86, 6.43, 5.14], [3.19, 9.05, 4.58], [9.0, 3.48, 1.27], [1.28, 8.12, 5.98], [1.78, 1.97, 8.08], [5.58, 0.11, 4.47], [6.08, 0.57, 8.34], [2.69, 7.63, 0.12], [2.92, 10.48, 10.2], [9.74, 4.71, 9.55], [1.56, 1.48, 5.49], [5.26, 3.52, 0.54], [4.74, 3.94, 3.42], [9.17, 7.07, 10.2], [8.31, 0.54, 3.62], [7.85, 9.66, 0.23], [4.15, 9.34, 1.95], [9.74, 2.03, 7.7], [3.74, 6.45, 6.52], [10.39, 10.39, 5.96], [9.11, 10.52, 8.62], [8.19, 2.02, 9.93], [5.96, 5.01, 5.8], [2.88, 2.12, 0.32], [0.23, 2.28, 10.37], [7.41, 3.04, 4.32], [1.73, 3.32, 2.55], [5.59, 8.78, 9.63], [1.99, 4.44, 9.5], [4.13, 1.55, 2.6], [1.55, 0.2, 1.83], [5.43, 7.13, 1.17], [7.25, 4.96, 10.84], [1.33, 8.26, 2.48], [0.09, 9.21, 10.78], [5.33, 0.09, 0.32], [1.02, 6.97, 9.27], [1.19, 9.92, 7.95], [6.88, 6.96, 7.63], [7.3, 3.1, 7.61], [7.77, 0.61, 6.32], [5.09, 2.21, 5.79], [7.35, 8.86, 5.28], [5.61, 7.04, 4.28], [10.55, 2.03, 3.38], [3.2, 8.34, 8.28], [6.99, 1.65, 1.92], [3.38, 5.2, 0.95], [6.78, 9.45, 2.46], [4.02, 3.57, 7.75]], "Sn": [[0.15, 9.69, 1.89], [1.72, 5.89, 10.87], [5.76, 2.02, 3.75], [5.29, 5.53, 0.04], [3.1, 2.18, 6.57], [7.2, 2.96, 0.42], [9.18, 9.01, 9.82], [7.02, 6.89, 5.69], [3.47, 0.19, 1.15], [9.19, 5.47, 0.56], [0.99, 3.04, 4.4], [5.73, 0.08, 6.45], [1.83, 8.88, 9.7], [5.92, 9.04, 0.68], [8.75, 10.15, 4.93], [2.94, 9.29, 6.53], [5.06, 7.53, 8.15], [4.27, 5.5, 4.74], [3.58, 3.38, 1.81]], "Zn": [[0.34, 0.83, 7.27], [8.74, 2.51, 3.04], [4.76, 10.62, 9.41], [3.39, 7.51, 1.92]]}}, "density": {"method": "The volume that VASP's r²SCAN+rVV10 gave after the learned potential's quench.", "known_error": "It was 4% from the measured density (root mean square) in 45 oxide glasses and dense films.", "g_per_cm3": 5.95}, "thermal_conductivity": {"method": "Calculated by the harmonic theory of Allen and Feldman, in r²SCAN+rVV10 without spin, by our plane-wave PAW DFT code. That relaxed the cell's atoms again at its volume, to 0.003 eV/Å, and found its force constants by perturbation theory, at 500 eV and Γ. They were interpolated to 4×4×4 wavevectors, with the long-ranged forces of the Born charges. A mode's diffusivity sums its couplings to the others by the heat flux, and we gave that sum's delta function a Gaussian's standard deviation of 1 meV, which is four spacings of the lower half of the modes. The modes have Bose–Einstein statistics, and the structure is frozen at every temperature. Anharmonicity, the long free paths of sound waves, any electrons' heat and a film's interfaces are left out.", "known_error": "It usually reads low, and it failed its check on films. For about 55 bulk oxide glasses at room temperature, it gave a median 0.8 of the measured value, and 0.65 to 1.1 for eight in ten. About a quarter of those were measured as diffusivities, which we multiplied by our own heat capacities. For 19 oxide and nitride films the median was 0.8 too, but that range was 0.5 to 1.6, and it predicted the changes between one laboratory's films no better than assuming none. In–Zn and In–Ga–Zn oxides read 0.45 to 0.75, and no oxide of Hf or Zr could be checked. Other temperatures are nearly unchecked, and the cold values can be much lower still, as Si₃N₄'s was at 100 K.", "at_300_k_w_per_m_k": 0.73, "along_x_y_and_z_at_300_k_w_per_m_k": [0.782, 0.673, 0.735], "by_temperature_w_per_m_k": {"100 K": 0.414, "150 K": 0.541, "200 K": 0.628, "250 K": 0.688, "300 K": 0.73, "400 K": 0.782, "500 K": 0.811, "600 K": 0.828}}, "dielectric_response": {"method": "Perturbation theory in r²SCAN+rVV10 by our DFT code, on a shifted 2×2×2 mesh, with the ions' part from the harmonic modes at Γ. One soft mode can dominate that part in a cell.", "known_error": "These weren't themselves checked against measurements. In 356 oxide cells both constants were a median 2% above those of a method in VASP, whose static constant erred by about 25% against measured oxides. That one was 1.6 to 1.8 times too high for five of nine films with much La or Zr, and only 0.4 to 0.6 of the four highest measured constants, those of Nb₂O₅, SrTa₂O₆, LaLuO₃ and a bismuth borate.", "electronic_dielectric_constant": 3.98, "static_dielectric_constant": 12.6, "mean_born_charges_e": {"Ga": 2.96, "In": 3.35, "O": -2.02, "Sn": 3.95, "Zn": 2.24}}, "run_times": ["r²SCAN+rVV10 relaxation, perturbation theory with a field and Allen–Feldman sums in our DFT code (100 atoms): 695 s on 16 vCPUs (AMD EPYC)."]}